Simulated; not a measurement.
{"formula": "C4H16Fe3N4Se4", "space_group": "C2/c", "property": "electric field gradients and quadrupole couplings", "method": {"name": "r²SCAN+rVV10", "program": "dft", "known_error": "In our tests on 74 crystals, none a known magnet or with a U, 83 quadrupole couplings lay typically 10% from the measured ones, but small ones can be far off, and in four salts with nearly degenerate d orbitals Fe's Mössbauer splittings were mostly 1.6 to 3 times too large."}, "notes": ["The gradients are for atoms at rest. Vzz is the tensor's principal value of largest size. A coupling is the size of eQVzz/h, for the isotope's tabulated quadrupole moment Q (Stone, IAEA, INDC(NDS)-0833, 2021). A site's number counts its element's sites in the structure's order.", "The gradients are those of the magnetic state, whose order, uneven filling of the orbitals or slight distortion can give a site a gradient or an asymmetry that the structure's symmetry forbids. Where it makes a site's atoms differ, the largest is given. An NQR line leaves out the hyperfine field of that order, which would split it.", "Our tests had no ²H, and no ¹⁴N in a molecule. Where water or a CH₃, NH₃ or NH₄ group turns, a measured coupling is an average, and can be far smaller.", "The remaining notes are on the crystal's structure and ground state.", "Without a U, the gap in r²SCAN+rVV10 of a compound with moments on an open d shell can be several times too narrow.", "r²SCAN+rVV10 can choose the wrong magnetic order, or give one to a crystal that really has none."], "caution": "Some of these results are doubtful; see the notes after them.", "values": {"sites": {"N1": {"Vzz_1e21_V_per_m2": -6.6, "asymmetry": 0.31, "Vzz_axis": "at 69° to the line to its nearest atom, an H", "isotope": "14N", "quadrupole_coupling_size_MHz": 3.26, "highest_NQR_line_MHz": 2.7}, "N2": {"Vzz_1e21_V_per_m2": -6.96, "asymmetry": 0.26, "Vzz_axis": "at 68° to the line to its nearest atom, an H", "isotope": "14N", "quadrupole_coupling_size_MHz": 3.44, "highest_NQR_line_MHz": 2.8}, "H1": {"Vzz_1e21_V_per_m2": 2.66, "asymmetry": 0.05, "isotope": "2H", "quadrupole_coupling_size_MHz": 0.184, "highest_NQR_line_MHz": 0.14}, "H2": {"Vzz_1e21_V_per_m2": 2.66, "asymmetry": 0.04, "isotope": "2H", "quadrupole_coupling_size_MHz": 0.184, "highest_NQR_line_MHz": 0.14}, "H3": {"Vzz_1e21_V_per_m2": 3.23, "asymmetry": 0.12, "isotope": "2H", "quadrupole_coupling_size_MHz": 0.223, "highest_NQR_line_MHz": 0.174}, "H4": {"Vzz_1e21_V_per_m2": 2.71, "asymmetry": 0.05, "isotope": "2H", "quadrupole_coupling_size_MHz": 0.187, "highest_NQR_line_MHz": 0.143}, "H5": {"Vzz_1e21_V_per_m2": 3.54, "asymmetry": 0.11, "isotope": "2H", "quadrupole_coupling_size_MHz": 0.244, "highest_NQR_line_MHz": 0.19}, "H6": {"Vzz_1e21_V_per_m2": 3.4, "asymmetry": 0.11, "isotope": "2H", "quadrupole_coupling_size_MHz": 0.235, "highest_NQR_line_MHz": 0.183}, "H7": {"Vzz_1e21_V_per_m2": 3.41, "asymmetry": 0.12, "isotope": "2H", "quadrupole_coupling_size_MHz": 0.236, "highest_NQR_line_MHz": 0.184}, "H8": {"Vzz_1e21_V_per_m2": 2.66, "asymmetry": 0.03, "isotope": "2H", "quadrupole_coupling_size_MHz": 0.184, "highest_NQR_line_MHz": 0.139}, "Fe1": {"Vzz_1e21_V_per_m2": 10.9, "asymmetry": 0.97}, "Fe2": {"Vzz_1e21_V_per_m2": 1.86, "asymmetry": 0.21}, "C1": {"Vzz_1e21_V_per_m2": 2.89, "asymmetry": 0.33}, "C2": {"Vzz_1e21_V_per_m2": 2.75, "asymmetry": 0.16}, "Se1": {"Vzz_1e21_V_per_m2": -8.94, "asymmetry": 0.34}, "Se2": {"Vzz_1e21_V_per_m2": -11.1, "asymmetry": 0.37}}}, "structure": {"cell": {"a": 16.999, "b": 7.831, "c": 11.657, "beta": 121.47}, "sites": [["N", "8f", 0.1478, 0.0543, 0.953], ["N", "8f", 0.2428, 0.1332, 0.8235], ["H", "8f", 0.0677, 0.0751, 0.7437], ["H", "8f", 0.0812, 0.1386, 0.3024], ["H", "8f", 0.0933, 0.1032, 0.9567], ["H", "8f", 0.1748, 0.0864, 0.2014], ["H", "8f", 0.1734, 0.043, 0.5208], ["H", "8f", 0.2018, 0.2091, 0.7427], ["H", "8f", 0.1951, 0.378, 0.1694], ["H", "8f", 0.2485, 0.1231, 0.3769], ["Fe", "4c", 0.25, 0.25, 0], ["Fe", "8f", 0.0016, 0.4863, 0.6242], ["C", "8f", 0.116, 0.016, 0.3182], ["C", "8f", 0.1981, 0.035, 0.3014], ["Se", "8f", 0.0128, 0.2633, 0.498], ["Se", "8f", 0.1288, 0.4825, 0.8473]], "relaxed_in": "r²SCAN+rVV10", "starting_structure": "a measured one from the Crystallography Open Database"}, "ground_state": {"method": "r²SCAN+rVV10", "program": "dft", "energy_above_hull_meV_per_atom": 52, "magnetic_order": "antiferromagnetic"}, "notes_on_the_results": {"notes": ["By Löwdin's projections, N1's p orbital along the axis of Vzz holds 1.68 electrons, and the two across it 1.28 each on average; N2's p orbital along the axis of Vzz holds 1.69 electrons, and the two across it 1.27 each on average. These counts move charge from anions to cations, so they compare only between sites with like neighbours, and to about 0.03 electron. In our tests such counts followed large changes of a gradient, but not always those of about 10%.", "Where the asymmetry is near 1, Vzz's sign and axis say little."]}, "run_times": {"this_property": ["r²SCAN+rVV10 single point with electric field gradients (124 atoms, 36 k-points, spin-polarised): 10 min on 16 vCPUs (AMD EPYC).", "r²SCAN+rVV10 single point (124 atoms, 36 k-points, spin-polarised): 7.0 min on 16 vCPUs (AMD EPYC).", "Together these used 4.5 vCPU-hours."]}}